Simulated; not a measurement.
{"material": "I-42d SiO₂(100) on Fm-3m Pt(111)", "what": "A dielectric film's permittivity, and the inverse capacitance of its ideal interface, calculated in r²SCAN+rVV10", "check_against_measurements": "The interface capacitance from this method failed its check against measurements, so it is only an ideal, abrupt interface's and shouldn't be taken for a real device's. On six measured capacitors it did worse than guessing, being about 60 m²/F too low for two of amorphous Al₂O₃, for which sapphire stood in, and from 7 too low to 9 too high for the others. The permittivities were far better than guessing, but also missed the bars that were set beforehand: the static one through a few crystals with soft modes, and the electronic one narrowly.", "cell": {"method": "Both lattices are from r²SCAN+rVV10 in VASP, and the electrode is strained to fit the film. This is the pair's smallest fit, whose faces needn't be those that would grow. The learned potential PET-MAD, with D3's dispersion, relaxed 32 placings and chose the endings and how the two lie. r²SCAN+rVV10 in our DFT code then relaxed the stack to 0.01 eV/Å, within any symmetry that it nearly had, and with the electrode's last 3 Å held where that potential left it. The DFT runs have no spin. It wasn't searched for unstable modes, and nothing tests whether the two would react.", "film": {"bulk_lattice_lengths_A": [4.886, 4.886, 7.298], "atoms": 108, "thickness_between_outer_atoms_A": 22.1, "plane_at_the_interface_before_relaxing": "2 O"}, "electrode": {"bulk_lattice_lengths_A": [3.935, 3.935, 3.935], "atoms": 50, "thickness_between_outer_atoms_A": 9.1, "plane_at_the_interface_before_relaxing": "10 Pt", "strain_in_the_plane": "+4.9% and +1.4%"}, "shortest_distance_across": "2.14 Å, from the electrode's Pt to the film's O"}, "with_frozen_ions": {"method": "r²SCAN+rVV10, with electrons and then holes drawn in by a charged sheet over the film. The ions are frozen.", "program": "our DFT code", "no_value": "The gate changed the filling of the film's own levels by more than our limit, which is 2% of the added carriers, with both electrons and holes. That says nothing of a real stack's leakage, since this functional's gaps are too narrow and the levels may belong to the film's cut faces."}, "bulk_crystal": {"method": "The dielectric response of the film's bulk crystal in r²SCAN+rVV10, along the film's normal, at 0 K and in a fixed cell", "program": "our DFT code", "known_error": "Against measurements, the electronic value was 5% too high on average (41 crystals). The static one was a median of 5% off (43), but up to 60% too high where a mode is soft, and over three times too high in rutile.", "pressure_at_this_lattice_GPa": -0.3, "static_permittivity": 3.75, "electronic_permittivity": 2.2}, "structure": {"about": "As relaxed above. The first 108 atoms are the film's.", "cell_in_the_plane_A": [[4.886, 0.0], [0.0, 14.596]], "symbols": "O O Si Si O O O O Si Si O O O O Si Si O O O O Si Si O O O O Si Si O O O O Si Si O O O O Si Si O O O O Si Si O O O O Si Si O O O O Si Si O O O O Si Si O O O O Si Si O O O O Si Si O O O O Si Si O O O O Si Si O O O O Si Si O O O O Si Si O O O O Si Si O O Pt Pt Pt Pt Pt Pt Pt Pt Pt Pt Pt Pt Pt Pt Pt Pt Pt Pt Pt Pt Pt Pt Pt Pt Pt Pt Pt Pt Pt Pt Pt Pt Pt Pt Pt Pt Pt Pt Pt Pt Pt Pt Pt Pt Pt Pt Pt Pt Pt Pt", "positions_A": "1.77 4.59 37.92; 3.84 6.33 37.12; 2.50 5.34 36.82; 4.74 14.25 36.25; 1.52 6.54 36.05; 4.34 0.90 35.36; 3.07 4.55 35.48; 1.25 2.74 34.71; 0.03 1.86 34.15; 2.49 3.68 34.27; 3.68 2.76 33.66; 1.96 4.68 33.10; 0.55 0.92 32.95; 3.73 6.48 32.29; 2.51 5.51 31.84; 4.97 7.34 31.72; 1.29 6.38 31.23; 4.42 0.86 30.48; 3.07 4.49 30.72; 1.30 2.70 29.92; 4.96 1.84 29.31; 2.51 3.66 29.45; 3.74 2.79 28.85; 1.95 4.68 28.35; 0.61 1.00 28.05; 3.73 6.32 27.32; 2.46 5.38 26.98; 0.19 0.10 26.77; 1.28 6.27 26.34; 4.62 1.06 25.56; 2.86 4.19 25.96; 0.86 3.24 24.51; 4.76 1.98 24.25; 2.38 3.76 24.48; 3.29 2.56 23.92; 2.56 5.08 23.57; 0.39 1.12 22.99; 4.60 5.94 22.09; 3.04 5.51 22.10; -0.12 0.09 21.86; 2.17 6.78 21.64; 4.27 0.85 20.53; 2.81 4.24 21.13; 0.76 3.01 20.01; 4.58 1.97 19.40; 2.17 3.74 19.74; 3.20 2.73 19.03; 1.93 5.03 18.79; 0.25 1.33 18.03; 3.82 6.63 17.83; 2.54 5.71 17.47; 0.49 14.52 17.27; 1.38 6.71 16.89; 2.97 4.59 16.37; 1.72 11.60 37.64; 3.66 13.63 37.18; 2.39 12.60 36.72; 4.93 7.00 36.25; 1.34 13.82 36.11; 4.52 8.25 35.37; 3.07 12.09 35.27; 1.47 10.02 34.70; 0.20 9.20 34.16; 2.61 11.02 34.17; 3.89 10.16 33.68; 2.01 11.80 32.87; 0.64 8.26 32.93; 3.80 13.61 32.25; 2.55 12.74 31.69; 4.98 -0.02 31.72; 1.36 13.71 31.21; 4.48 8.23 30.47; 3.06 11.85 30.45; 1.27 10.08 29.68; 4.95 9.12 29.21; 2.52 10.98 29.20; 3.71 10.02 28.68; 2.07 11.96 28.01; 0.56 8.18 27.99; 3.88 13.71 27.22; 2.61 12.83 26.76; 0.06 7.22 26.79; 1.44 13.83 26.26; 4.45 8.10 25.52; 3.03 11.85 25.56; 1.20 10.06 24.89; 4.90 9.10 24.33; 2.44 10.93 24.36; 3.63 9.97 23.85; 1.92 11.86 23.15; 0.56 8.27 23.07; 3.55 13.81 22.46; 2.36 12.85 21.95; 0.64 7.25 21.83; 1.10 13.72 21.46; 5.09 7.96 20.46; 2.87 11.99 20.69; 0.82 10.50 19.91; -0.08 9.22 19.51; 2.35 10.92 19.60; 3.25 9.59 19.66; 2.49 11.57 18.12; 0.29 8.84 17.98; 4.49 13.35 18.04; 3.07 12.90 17.42; -0.03 7.59 16.99; 2.05 14.14 17.56; 3.31 12.60 15.82; 0.04 6.76 6.00; 1.69 9.68 8.20; 0.88 8.24 10.34; 0.12 6.73 12.48; 1.80 6.86 14.62; 0.04 9.68 6.00; 1.69 12.60 8.20; 0.88 11.16 10.33; 0.12 9.64 12.51; 1.82 9.61 14.68; 2.48 8.22 6.00; 4.14 11.14 8.20; 3.33 9.70 10.36; 2.62 8.22 12.47; 4.26 8.17 14.87; 0.04 12.60 6.00; 1.69 0.92 8.20; 0.95 14.04 10.38; 0.03 12.62 12.57; 1.55 12.44 14.62; 2.48 11.14 6.00; 4.14 14.06 8.20; 3.36 12.64 10.38; 2.51 11.16 12.47; 4.23 10.91 14.66; 0.04 0.93 6.00; 1.69 3.84 8.20; 0.95 2.36 10.34; 0.21 0.89 12.51; 1.92 1.22 14.70; 2.48 14.06 6.00; 4.14 2.38 8.20; 3.39 0.87 10.37; 2.64 14.08 12.73; 4.62 14.38 15.09; 0.04 3.84 6.00; 1.69 6.76 8.20; 0.93 5.30 10.31; 0.24 3.86 12.51; 1.72 4.00 14.71; 2.48 2.39 6.00; 4.14 5.30 8.20; 3.43 3.82 10.34; 2.66 2.41 12.45; 4.31 2.45 14.66; 2.48 5.30 6.00; 4.14 8.22 8.20; 3.36 6.78 10.32; 2.59 5.31 12.41; 4.17 5.37 14.66"}, "run_times": ["structure search with the learned potential PET-MAD and D3 (158 atoms): 368 s on 16 vCPUs (Intel Xeon).", "r²SCAN+rVV10 relaxation of the stack in our DFT code (158 atoms): 690 s on 32 vCPUs (AMD EPYC).", "r²SCAN+rVV10 gating of the stack with frozen ions in our DFT code, 2 runs (158 atoms): 477 to 539 s each on 32 vCPUs (AMD EPYC).", "r²SCAN+rVV10 dielectric response of the bulk crystal in our DFT code (6 atoms): 30 s on 16 vCPUs (AMD EPYC)."]}